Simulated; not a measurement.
{"formula": "Rb2ScSi4O10F", "space_group": "I4/m", "property": "elastic stiffness", "method": {"name": "r²SCAN, from the stresses under strains of about 1% with the atoms relaxed, at 0 K", "program": "dft", "known_error": "In our tests of r²SCAN on semiconductors and insulators without moments, the bulk modulus was typically 6% from the measured one (167 crystals), and the shear modulus 4%, mostly too high (57)."}, "notes": ["The constants are the independent ones, in Voigt's notation, with x along a and y in the plane of a and b.", "The first three moduli are a polycrystal's, as Hill's means of Reuss's and Voigt's bounds, and they give the sound speeds and the Debye temperature. The hydrostatic bulk modulus is a single crystal's, in the limit of zero pressure. The minimum conductivity is Cahill's estimate of what vibrations alone would carry in the same solid fully disordered, at high temperature, and isn't the crystal's.", "An elastically stable crystal can still have unstable vibrations.", "The remaining notes are on the crystal's structure and ground state.", "The gap in r²SCAN is typically 20 to 30% too narrow, by our tests."], "values": {"bulk_modulus_GPa": 82.1, "shear_modulus_GPa": 43.5, "young_modulus_GPa": 111, "poisson_ratio": 0.27, "elastically_stable": true, "elastic_constants_GPa": {"C11": 193, "C12": 67.5, "C13": 26.5, "C33": 135, "C44": 42.5, "C66": 20.3, "C16": 1.3}, "density_g_per_cm3": 3.17, "hydrostatic_bulk_modulus_GPa": 79.6, "bulk_modulus_bounds_GPa": [79.6, 84.7], "shear_modulus_bounds_GPa": [39.2, 47.8], "universal_anisotropy_index": 1.2, "bulk_over_shear_modulus": 1.89, "young_moduli_along_x_y_z_GPa": [167, 167, 130], "linear_compressibilities_along_x_y_z_per_TPa": [3.22, 3.22, 6.13], "longitudinal_sound_speed_km_per_s": 6.65, "transverse_sound_speed_km_per_s": 3.71, "mean_sound_speed_km_per_s": 4.13, "debye_temperature_K": 501, "minimum_lattice_thermal_conductivity_W_per_m_K": 1.3}, "structure": {"cell": {"a": 11.3, "c": 8.328}, "sites": [["Rb", "8h", 0.1866, 0.191, 0], ["Sc", "4e", 0, 0, 0.2572], ["Si", "16i", 0.009, 0.6863, 0.3097], ["O", "8h", 0.1794, 0.4582, 0], ["O", "16i", 0.0006, 0.8164, 0.2415], ["O", "16i", 0.1156, 0.3849, 0.284], ["F", "2a", 0, 0, 0], ["F", "2b", 0, 0, 0.5]], "relaxed_in": "r²SCAN", "starting_structure": "a measured one from the Crystallography Open Database"}, "ground_state": {"method": "r²SCAN", "program": "dft", "energy_above_hull_meV_per_atom": 0, "magnetic_order": "none"}, "run_times": {"this_property": ["r²SCAN relaxation in a fixed cell for the elastic constants, 5 runs (36 atoms, 32 k-points): from 12 s (3 steps) to 39 s (6 steps) on 16 vCPUs (AMD EPYC), summing to 2.3 min."]}}